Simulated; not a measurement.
{"formula": "PbYPuO6", "space_group": "P-31c", "property": "magnetic ground state among collinear orders", "method": {"name": "r²SCAN+U (U = 1 eV on Pu)", "program": "dft", "known_error": "Our tests don't give its error for the magnetic order of a compound of Np or Pu, and it can choose the wrong order, or give one to a crystal that really has none."}, "notes": ["The moments are spins alone, and a site's is that within a sphere whose radius is about 0.4 of its atom's shortest bond.", "The values with spin–orbit coupling rest on a further run, with no atom moved and the spins started along c. All the others leave it out. A small change in an actinide's spin doesn't show that the coupling matters little.", "The moments on plutonium are the spins alone, without the orbital moment, which opposes the spin and is usually as large or larger. The real moments on plutonium, and their order, may be quite different, or they may vanish.", "With spin–orbit coupling a gap in r²SCAN+U is usually too narrow, so it needn't be nearer the real one than the gap without."], "caution": "Some of these results are doubtful; see the notes after them.", "structure": {"cell": {"a": 5.793, "c": 9.945}, "sites": [["Pb", "2b", 0, 0, 0], ["Y", "2c", "1/3", "2/3", 0.25], ["Pu", "2d", "2/3", "1/3", 0.25], ["O", "12i", 0.0335, 0.3836, 0.6416]], "relaxed_in": "r²SCAN+U (U = 1 eV on Pu)", "starting_structure": "a calculated one from the Alexandria database"}, "values": {"magnetic_order": "antiferromagnetic", "kind_of_order_is_decided_in_this_method": true, "net_moment_μB_per_formula_unit": 0.0, "site_moments_μB": {"Pu": [1.27, -1.27], "O": [0.08, -0.08]}, "with_spin_orbit": {"sizes_of_spin_moments_μB": {"Pu": 1.14}}, "without_it_on_the_same_k_points": {"sizes_of_spin_moments_μB": {"Pu": 1.27}}, "list_of_orders": [{"order": "the ground state's order (spins opposed in 2/3 of the Pu–Pu pairs at 5.79 Å and 1/3 at 5.99 Å)", "energy_meV_per_magnetic_atom": -1.2}, {"order": "spins opposed in none of the Pu–Pu pairs at 5.79 Å and all at 5.99 Å", "energy_meV_per_magnetic_atom": -0.7}, {"order": "spins opposed in 2/3 of the Pu–Pu pairs at 5.79 Å and half at 5.99 Å", "energy_meV_per_magnetic_atom": -0.6}, {"order": "spins opposed in none of the Pu–Pu pairs at 5.79 Å and half at 5.99 Å", "energy_meV_per_magnetic_atom": -0.4}, {"order": "parallel spins", "energy_meV_per_magnetic_atom": 0}]}, "ground_state": {"method": "r²SCAN+U", "program": "dft", "energy_above_hull_meV_per_atom": 199}, "notes_on_the_results": {"notes": ["By their coarse meshes of k-points, the list's energies can be several meV off.", "Spins are opposed in 2/3 of the Pu–Pu pairs at 5.79 Å and in 1/3 at 5.99 Å. The spins form (100) layers 1.7 to 3.3 Å apart, two up and two down.", "This is the lowest state found from seven collinear starts. The list's distances and energies, per Pu, are from rougher runs with fewer k-points, on the structure relaxed from parallel spins. With the full k-points, and relaxed only where that promised a gain, this state lies 1.2 meV per Pu below parallel spins. Relaxing this order promised next to no gain, so its structure is the one to which the parallel start relaxed. The list leaves out further states, from −0.1 up.", "The electrons with a U may settle in several states, and this is the lowest that a search found in this cell.", "The ground state's band edges weren't searched for again with spin–orbit coupling, so its gap with that may be too wide."]}}